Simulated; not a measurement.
{"formula": "C5H10N2O7P2", "space_group": "P-1", "property": "spin–orbit splittings at the band edges", "method": {"name": "r²SCAN with spin–orbit coupling", "program": "dft", "known_error": "In our tests on 11 semiconductors with no atom heavier than tellurium, r²SCAN's split-off energies were typically 5% under the measured ones (in Carrier and Wei, arXiv:cond-mat/0403409), while its gaps are usually too narrow, and its spin splittings have had only one test against measurement (Sakano et al., arXiv:1205.3005)."}, "notes": ["The bands, and so the gap, were made self-consistent with spin–orbit coupling, with no atom moved.", "The crystal has an inversion, which with time reversal keeps every level twofold, so no band's spins are split.", "Coordinates of k are in the reciprocal axes of the conventional cell.", "The remaining notes are on the crystal's structure and ground state.", "In a crystal of molecules, the gap in r²SCAN+rVV10 was typically 35 to 45% narrower than by G₀W₀ in our tests."], "structure": {"cell": {"a": 8.105, "b": 8.303, "c": 8.529, "alpha": 115.55, "beta": 92.33, "gamma": 112.78}, "sites": [["C", "2i", 0.0983, 0.3641, 0.2197], ["C", "2i", 0.2136, 0.1347, 0.0055], ["C", "2i", 0.2273, 0.5893, 0.3254], ["C", "2i", 0.2743, 0.2052, 0.2893], ["C", "2i", 0.3061, 0.0342, 0.0207], ["H", "2i", 0.0137, 0.3251, 0.0947], ["H", "2i", 0.0083, 0.3261, 0.3024], ["H", "2i", 0.117, 0.4132, 0.8999], ["H", "2i", 0.1585, 0.1397, 0.8915], ["H", "2i", 0.2369, 0.5649, 0.5442], ["H", "2i", 0.2793, 0.2654, 0.4306], ["H", "2i", 0.3199, 0.9946, 0.5693], ["H", "2i", 0.3447, 0.9316, 0.9202], ["H", "2i", 0.4071, 0.0223, 0.2504], ["H", "2i", 0.4072, 0.4732, 0.8531], ["P", "2i", 0.0745, 0.7127, 0.357], ["P", "2i", 0.4057, 0.6679, 0.2101], ["O", "2i", 0.0112, 0.6988, 0.1732], ["O", "2i", 0.0838, 0.3887, 0.5828], ["O", "2i", 0.194, 0.9385, 0.4844], ["O", "2i", 0.3159, 0.5612, 0.0109], ["O", "2i", 0.322, 0.6471, 0.499], ["O", "2i", 0.4545, 0.4058, 0.7494], ["O", "2i", 0.5008, 0.1068, 0.7027], ["N", "2i", 0.194, 0.2393, 0.1746], ["N", "2i", 0.3426, 0.0812, 0.1975]], "relaxed_in": "r²SCAN+rVV10", "starting_structure": "a measured one from the Crystallography Open Database"}, "values": {"r²SCAN_gap_without_the_coupling_eV": 4.95, "r²SCAN_gap_with_the_coupling_eV": 4.95, "valence_top_at": "Γ", "conduction_bottom_at": "zone-boundary point k = (0, 0, 0.5)", "valence_spin_splitting_meV": 0, "valence_spin_splitting_coefficient_α_eV_Å": 0, "conduction_spin_splitting_meV": 0, "conduction_spin_splitting_coefficient_α_eV_Å": 0}, "ground_state": {"method": "r²SCAN+rVV10", "program": "dft", "energy_above_hull_meV_per_atom": 211, "magnetic_order": "none"}, "notes_on_the_results": {"notes": ["Without the coupling, neither edge is a threefold level that lies clear of the other bands, so no split-off energy is given."]}, "run_times": {"this_property": ["r²SCAN single point, 2 runs (52 atoms): 10 s (3×3×3 k-mesh) and 23 s (100 k-points) on 16 vCPUs (AMD EPYC).", "r²SCAN single point with band energies, 3 runs (52 atoms, 3×3×3 k-mesh): from 8 s (bands at 15 k-points) to 23 s (bands at 119 k-points) on 16 vCPUs, summing to 45 s.", "r²SCAN+SOC single point with band energies (52 atoms, 3×3×3 k-mesh, with a search for the band edges over many further k-points): 22 s on 16 vCPUs (Intel Xeon).", "Together these used 27 vCPU-minutes."]}}